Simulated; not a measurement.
{"formula": "Y2CF2", "space_group": "P-3m1", "property": "lattice thermal conductivity", "of": {"temperature_K": 600}, "method": {"name": "the phonons' Boltzmann equation with three-phonon, four-phonon and isotope scattering, and wave-like tunnelling between branches, on forces from r²SCAN", "program": "The DFT code, phono3py 4.13 and FourPhonon 1.3, with our own scripts for the force constants", "known_error": "In our test of r²SCAN near 300 K on 7 crystals with such strongly damped phonons, it was typically a factor of 1.4 from the measured value, and mostly too low."}, "notes": ["The crystal is taken as perfectly ordered, and any mixing of its elements on one kind of site, as in a solid solution, would usually lower the conductivity, and greatly if their masses differ widely.", "The conductivity is a mean over directions, for the perfect lattice as it is at 0 K, whether or not that survives to this temperature.", "The force constants were fitted to the forces in 114 randomly displaced supercells, with Born charges found by perturbation theory with r²SCAN.", "The strongest bonds set the cubic forces' share, which says little of a loosely held atom.", "The carriers' medians are weighted by the heat that each mode carries, and that of the free path needn't be the product of the other two. These medians follow whichever modes still carry the heat, so more scattering can raise them.", "Branches are counted from the lowest at each wavevector.", "The phonons' mesh has 2,601 wavevectors, and a listed mode's share of the heat is that of all its equivalent wavevectors together. The modes nearest Γ also stand for the longer waves that the mesh misses, so their shares, and those of the lowest frequencies, depend on the mesh.", "Tunnelling between branches is in the conductivity, and is left out of the shares of the heat and of the medians.", "The grains' walls are taken to scatter every phonon. The values by axis within one grain have the bulk crystal's tunnelling.", "Wavevectors q are in the reciprocal axes of the conventional cell.", "The remaining notes are on the crystal's structure and ground state.", "The gap in r²SCAN is typically 20 to 30% too narrow, by our tests."], "caution": "Some of these results are doubtful; see the notes after them.", "values": {"conductivity_W_per_m_K": 3.7, "conductivity_by_axis_W_per_m_K": {"a": 4.2, "b": 4.2, "c": 2.6}, "isotopically_pure_conductivity_W_per_m_K": 3.7, "conductivity_in_100_nm_grains_W_per_m_K": 3.1, "conductivity_by_axis_within_one_100_nm_grain_W_per_m_K": {"a": 3.5, "b": 3.5, "c": 2.2}, "frequency_below_which_heat_is_carried_in_100_nm_grains_cm-1": {"50%": 111, "90%": 313}, "percent_of_heat_by_the_lowest_three_branches_in_100_nm_grains": 65, "lattice_thermal_diffusivity_mm2_per_s": 1.4, "isochoric_heat_capacity_MJ_per_m3_K": 2.7, "heat_carriers": {"median_free_path_nm": 8.0, "median_speed_km_per_s": 3.4, "median_lifetime_ps": 2.3, "percent_of_heat_capacity_that_carries_half_the_heat": 1.6}, "frequency_below_which_heat_is_carried_cm-1": {"50%": 91, "90%": 249}, "percent_of_heat_by_frequency_cm-1": {"0 to 50": 25, "50 to 100": 29, "100 to 150": 16, "150 to 200": 15, "200 to 250": 5, "250 to 300": 2, "300 to 350": 1, "350 to 400": 1, "400 to 450": 2, "over 450": 4}, "percent_of_heat_by_branch": {"1": 19, "2": 24, "3": 28, "4": 8, "5": 6, "6": 2, "7 to 15": 13}, "modes_that_carry_the_most_heat": [{"branch": 3, "at": "q = (1/17, 0, 0)", "equivalent_wavevectors": 6, "frequency_cm-1": 40, "speed_km_per_s": 6.5, "lifetime_ps": 22, "percent_of_heat": 6.4}, {"branch": 1, "at": "q = (1/17, 0, 0)", "equivalent_wavevectors": 6, "frequency_cm-1": 23, "speed_km_per_s": 3.7, "lifetime_ps": 40, "percent_of_heat": 3.9}, {"branch": 3, "at": "q = (1/17, 0, 1/9)", "equivalent_wavevectors": 6, "frequency_cm-1": 57, "speed_km_per_s": 6.5, "lifetime_ps": 10, "percent_of_heat": 2.6}, {"branch": 2, "at": "q = (0, 1/17, 1/9)", "equivalent_wavevectors": 6, "frequency_cm-1": 35, "speed_km_per_s": 4.0, "lifetime_ps": 21, "percent_of_heat": 2.0}, {"branch": 2, "at": "q = (1/17, 0, 0)", "equivalent_wavevectors": 6, "frequency_cm-1": 25, "speed_km_per_s": 4.0, "lifetime_ps": 16, "percent_of_heat": 1.9}, {"branch": 3, "at": "q = (1/17, 1/17, 1/9)", "equivalent_wavevectors": 12, "frequency_cm-1": 79, "speed_km_per_s": 6.2, "lifetime_ps": 4.7, "percent_of_heat": 1.8}, {"branch": 3, "at": "q = (0, 1/17, 1/9)", "equivalent_wavevectors": 6, "frequency_cm-1": 54, "speed_km_per_s": 6.2, "lifetime_ps": 6.6, "percent_of_heat": 1.6}, {"branch": 3, "at": "q = (1/17, 1/17, 0)", "equivalent_wavevectors": 6, "frequency_cm-1": 69, "speed_km_per_s": 6.2, "lifetime_ps": 6.9, "percent_of_heat": 1.4}], "heat_capacity_weighted_anharmonic_linewidth_percent_of_frequency": 5.2, "cubic_forces_at_classical_thermal_displacements_percent_of_harmonic": 22, "four_phonon_percent_of_heat_carrying_phonons_scattering": 13, "tunnelling_percent_of_conductivity": 10}, "structure": {"cell": {"a": 3.664, "c": 6.322}, "sites": [["Y", "2d", "1/3", "2/3", 0.2141], ["C", "1a", 0, 0, 0], ["F", "2d", "1/3", "2/3", 0.6127]], "relaxed_in": "r²SCAN", "starting_structure": "a calculated one from the Open Quantum Materials Database"}, "ground_state": {"method": "r²SCAN", "program": "dft", "energy_above_hull_meV_per_atom": 0, "magnetic_order": "none"}, "notes_on_the_results": {"notes": ["The conductivity would be 15% higher without four-phonon scattering, and unchanged in the relaxation-time approximation.", "Our own correction for the longest sound waves, which phono3py's mesh samples poorly, gives 9% of the conductivity.", "Tunnelling isn't calculated again for the mean values without four-phonon scattering, with one isotope of each element and in grains, but is held at 0.37 W/(m K).", "By the fitted force constants, the lowest optical mode at Γ is 139 cm⁻¹, moving the atoms mostly perpendicular to c, with 98% of its kinetic energy on Y; and the lowest mode of the waves that double the cell, at A, is 78 cm⁻¹, moving the atoms mostly perpendicular to c, with 93% of its kinetic energy on Y.", "At 600 K its phonons are strongly damped. Heat then also shifts their frequencies, which is left out, and can change the value by a third or more.", "A separate calculation of its harmonic spectrum, by frozen waves, found no imaginary mode at its own wavevectors."]}, "run_times": {"this_property": ["Drawing of randomly displaced supercells: 1 s on 4 vCPUs (AMD EPYC).", "r²SCAN single point, 114 runs: from 10 s (20 atoms, 20 k-points) to 27 s (30 atoms, 18 k-points) on 4 vCPUs (AMD EPYC), summing to 32 min.", "r²SCAN single point, 4 runs (30 atoms): from 14 s to 16 s (both of those: 36 k-points) on 16 vCPUs, summing to 61 s.", "r²SCAN DFPT permittivity and Born charges with their ground state (5 atoms, 243 k-points, further k-points of its own for the field's response): 17 s on 4 vCPUs (AMD EPYC).", "phono3py and FourPhonon, phonon Boltzmann transport with three-phonon scattering and randomly sampled four-phonon processes, after a fit of force constants to given forces (5 atoms, 2,601 three-phonon q-points): 2.4 min on 16 vCPUs (Intel Xeon).", "Together these used 3.1 vCPU-hours."]}}